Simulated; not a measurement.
{"formula": "Tl3Re2OCl10", "space_group": "I4/mmm", "property": "band gap", "method": {"name": "HSE06, without phonons or spin–orbit coupling", "program": "dft", "known_error": "In our one test on a magnet of a 4d or 5d metal HSE06's gap was about 2 eV wider than the measured one, and in 44 magnetic insulators of 3d metals it missed by 0.7 eV on average."}, "notes": ["Whether the gap is direct is judged in the zone of the magnetic cell, which is twice as large as the crystal's primitive cell and folds its bands.", "Spin–orbit coupling, which is left out, may change this gap.", "The remaining notes are on the crystal's structure and ground state.", "The magnetic orders were compared without spin–orbit coupling, which is strong on Re, and can change which is lowest.", "r²SCAN+rVV10 can choose the wrong magnetic order, or give one to a crystal that really has none."], "caution": "The crystal's structure or ground state is in some doubt; see the notes after the results.", "structure": {"cell": {"a": 6.959, "c": 17.197}, "sites": [["Tl", "2a", 0, 0, 0], ["Tl", "4d", 0, 0.5, 0.25], ["Re", "4e", 0, 0, 0.3933], ["O", "2b", 0, 0, 0.5], ["Cl", "4e", 0, 0, 0.2549], ["Cl", "16m", 0.2387, 0.2387, 0.3867]], "relaxed_in": "r²SCAN+rVV10", "starting_structure": "a calculated one, made by putting other elements into a structure from the Materials Project or the Crystallography Open Database and relaxing it with the learned potential PET-OMat"}, "values": {"band_gap_eV": 1.18, "gap_type": "indirect", "least_direct_gap_eV": 1.25, "band_gap_with_spin_orbit_eV": null}, "ground_state": {"method": "r²SCAN+rVV10", "program": "dft", "energy_above_hull_meV_per_atom": 39, "band_gap_eV": 0.21, "band_gap_with_spin_orbit_eV": 0.19, "magnetic_order": "antiferromagnetic"}, "notes_on_the_results": {"notes": ["HSE06 with spin–orbit coupling isn't set up here for magnets. The change that the coupling makes in r²SCAN+rVV10 would leave a gap of 1.17 eV, but what it does to this partly filled shell there needn't hold in HSE06.", "The remaining notes are on the crystal's structure and ground state.", "A distortion to a lower symmetry shifts atoms by up to 0.04 Å, which is averaged out in the structure that is given.", "The ground state's band edges weren't searched for again with spin–orbit coupling, so its gap with that may be too wide."]}, "run_times": {"this_property": ["HSE06 single point with band energies (32 atoms, 8 k-points, bands at 2 k-points, spin-polarised): 52 s on 32 vCPUs (AMD EPYC)."]}}